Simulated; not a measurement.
{"formula": "Sc3Si", "space_group": "Pnma", "property": "electric field gradients and quadrupole couplings", "method": {"name": "r²SCAN", "program": "dft", "known_error": "In our tests on 74 crystals, none a known magnet or with a U, 83 quadrupole couplings lay typically 10% from the measured ones, but small ones can be far off, and in four salts with nearly degenerate d orbitals Fe's Mössbauer splittings were mostly 1.6 to 3 times too large."}, "notes": ["The gradients are for atoms at rest. Vzz is the tensor's principal value of largest size. A coupling is the size of eQVzz/h, for the isotope's tabulated quadrupole moment Q (Stone, IAEA, INDC(NDS)-0833, 2021). A site's number counts its element's sites in the structure's order.", "The remaining notes are on the crystal's structure and ground state.", "r²SCAN can give a metal moments that are too large, or that the real one lacks, and can choose the wrong order."], "caution": "Some of these results are doubtful; see the notes after them.", "values": {"sites": {"Sc1": {"Vzz_1e21_V_per_m2": -2.94, "asymmetry": 0.82, "isotope": "45Sc", "quadrupole_coupling_size_MHz": 15.6, "highest_NQR_line_MHz": 3.11}, "Sc2": {"Vzz_1e21_V_per_m2": 2.64, "asymmetry": 0.65, "isotope": "45Sc", "quadrupole_coupling_size_MHz": 14.1, "highest_NQR_line_MHz": 2.88}, "Si": {"Vzz_1e21_V_per_m2": 1.97, "asymmetry": 0.79}}}, "structure": {"cell": {"a": 7.218, "b": 8.44, "c": 5.744}, "sites": [["Sc", "4c", 0.0319, 0.25, 0.117], ["Sc", "8d", 0.1759, 0.0536, 0.6531], ["Si", "4c", 0.3803, 0.25, 0.9339]], "relaxed_in": "r²SCAN", "starting_structure": "a calculated one from the Alexandria database"}, "ground_state": {"method": "r²SCAN", "program": "dft", "energy_above_hull_meV_per_atom": 47, "magnetic_order": "antiferromagnetic"}, "notes_on_the_results": {"notes": ["At Si, a coarser mesh of k-points may change the gradient by up to a quarter, or by 0.04 × 10²¹ V/m² where it is small.", "The gradients are those of the magnetic state, whose order, uneven filling of the orbitals or slight distortion can give a site a gradient or an asymmetry that the structure's symmetry forbids. Where it makes a site's atoms differ, the largest is given. Vzz runs from +2.43 to +2.64 at Sc2 and from −1.77 to +1.97 at Si. An NQR line leaves out the hyperfine field of that order, which would split it.", "Where the asymmetry is near 1, Vzz's sign and axis say little.", "The remaining notes are on the crystal's structure and ground state.", "In its magnetic order, a distortion shifts atoms by up to 0.02 Å, which is averaged out in the structure that is given."]}, "run_times": {"this_property": ["r²SCAN single point with electric field gradients, 3 runs (32 atoms, spin-polarised): from 4.7 min (80 k-points) to 8.4 min (144 k-points) on 16 vCPUs, summing to 18 min."]}}